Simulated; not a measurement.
{"formula": "Hf4Co2In4Sn", "space_group": "P2/m", "property": "magnetic ground state among collinear orders", "method": {"name": "r²SCAN", "program": "dft", "known_error": "On metals of V to Ni other than oxides and halides in our tests, it told rightly whether a magnet has a net moment or is an antiferromagnet in 82 of 96, made strong magnets' net moments 14% too large on average, and gave moments to 13 of 22 that have no magnetic order. Its competing phases and elements may have used any of our builds. Put on one zero, their energies agreed within 0.13 meV per atom in nine of ten, but about one magnetic run in fifty ended in another state."}, "notes": ["The moments are spins alone, and a site's is that within a sphere whose radius is about 0.4 of its atom's shortest bond.", "The values with spin–orbit coupling rest on a further run, with no atom moved and the spins started along c. All the others leave it out.", "r²SCAN puts the magnetic metals Cr, Fe and Co too low in energy beside many of their compounds, so one that has been made can seem unstable, most of all where that element is among its competing phases.", "Plain r²SCAN's moments in the antiferromagnetic metals that we tested were about right where the measured ones are large, but 1 to 2 μB too high where those are about 2 μB or less. Plain r²SCAN also gives moments, small or large, to many metals that have no magnetic order."], "caution": "Some of these results are doubtful; see the notes after them.", "values": {"magnetic_order": "antiferromagnetic", "kind_of_order_is_decided_in_this_method": true, "net_moment_μB_per_formula_unit": 0.0, "site_moments_μB": {"Co": [1.05, -1.05]}, "with_spin_orbit": {"sizes_of_spin_moments_μB": {"Co": 1.03}}, "without_it_on_the_same_k_points": {"sizes_of_spin_moments_μB": {"Co": 1.04}}, "list_of_orders": [{"order": "the ground state's order (spins opposed in all of the Co–Co pairs at 2.62 Å, none at 3.22 Å and all at 6.90 Å)", "energy_meV_per_magnetic_atom": -36}, {"order": "spins opposed in all of the Co–Co pairs at 2.62 Å, none at 3.22 Å and none at 6.90 Å", "energy_meV_per_magnetic_atom": -34}, {"order": "spins opposed in none of the Co–Co pairs at 2.62 Å, none at 3.22 Å and all at 6.90 Å (0.8 μB on Co)", "energy_meV_per_magnetic_atom": -2.3}, {"order": "parallel spins (0.8 μB on Co)", "energy_meV_per_magnetic_atom": 0}]}, "structure": {"cell": {"a": 7.439, "b": 3.221, "c": 9.156, "beta": 95.12}, "sites": [["Hf", "2m", 0.3099, 0, 0.1527], ["Hf", "2m", 0.3008, 0, 0.5607], ["Co", "2n", 0.423, 0.5, 0.3658], ["In", "2n", 0.0379, 0.5, 0.3351], ["In", "2n", 0.3465, 0.5, 0.856], ["Sn", "1b", 0, 0.5, 0]], "relaxed_in": "r²SCAN", "starting_structure": "a calculated one, made by putting other elements into a structure from the Materials Project or the Crystallography Open Database and relaxing it with the learned potential PET-OMat"}, "ground_state": {"method": "r²SCAN", "program": "dft", "energy_above_hull_meV_per_atom": 15}, "notes_on_the_results": {"notes": ["By their coarse meshes of k-points, the list's energies can be several meV off.", "Spins are opposed in all of the Co–Co pairs at 2.62 Å and in none at 3.22 Å. The spins form alternating (001) layers, 2.5 to 6.7 Å apart.", "This is the lowest state found from 25 collinear starts. The list's distances and energies, per Co, are from rougher runs with fewer k-points, on one structure close to the final one. With the two compared states relaxed and with the full k-points, this state lies 35 meV per Co below the state without moments. The list leaves out further states, from +14.6 up."]}}